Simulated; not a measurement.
{"formula": "Ba3In2TeO9", "space_group": "P-3m1", "property": "spin–orbit splittings at the band edges", "method": {"name": "r²SCAN with spin–orbit coupling", "program": "dft", "known_error": "In our tests on 11 semiconductors with no atom heavier than tellurium, r²SCAN's split-off energies were typically 5% under the measured ones (in Carrier and Wei, arXiv:cond-mat/0403409), while its gaps are usually too narrow, and its spin splittings have had only one test against measurement (Sakano et al., arXiv:1205.3005)."}, "notes": ["The bands, and so the gap, were made self-consistent with spin–orbit coupling, with no atom moved.", "The crystal has an inversion, which with time reversal keeps every level twofold, so no band's spins are split.", "The remaining notes are on the crystal's structure and ground state.", "The gap of an oxide of Zn, Cd, In or tetravalent Sn in r²SCAN is often half the real one."], "caution": "The crystal's structure or ground state is in some doubt; see the notes after the results.", "values": {"r²SCAN_gap_without_the_coupling_eV": 0.92, "r²SCAN_gap_with_the_coupling_eV": 0.9, "valence_top_at": "A", "conduction_bottom_at": "Γ", "valence_spin_splitting_meV": 0, "valence_spin_splitting_coefficient_α_eV_Å": 0, "conduction_spin_splitting_meV": 0, "conduction_spin_splitting_coefficient_α_eV_Å": 0}, "structure": {"cell": {"a": 5.902, "c": 7.222}, "sites": [["Ba", "1a", 0, 0, 0], ["Ba", "2d", "1/3", "2/3", 0.3149], ["In", "2d", "1/3", "2/3", 0.8348], ["Te", "1b", 0, 0, 0.5], ["O", "3e", 0.5, 0, 0], ["O", "6i", 0.1554, 0.8446, 0.6537]], "relaxed_in": "r²SCAN", "starting_structure": "a calculated one, made by putting other elements into a structure from the Materials Project or the Crystallography Open Database and relaxing it with the learned potential PET-OMat"}, "ground_state": {"method": "r²SCAN", "program": "dft", "energy_above_hull_meV_per_atom": 9, "magnetic_order": "none"}, "notes_on_the_results": {"notes": ["Without the coupling, the valence edge at A has three levels within 186 meV. With it, the second pair of levels there lies 45 meV lower than the first, and the third 209 meV lower. The closest fit to one threefold level has a split-off energy of 67 meV. That doesn't count as a value, since unrelated levels can fit an energy so far under their spread by chance.", "Without the coupling, the conduction edge isn't a threefold level that lies clear of the other bands, so it gets no split-off energy.", "The remaining notes are on the crystal's structure and ground state.", "The crystal lies 9 meV per atom above another structure of this formula, one built by analogy with a form of Ba₃In₂WO₉, in space group Immm."]}, "run_times": {"this_property": ["r²SCAN+SOC single point with band energies (15 atoms, 100 k-points, with a search for the band edges over many further k-points): 15 s on 16 vCPUs (AMD EPYC)."]}}